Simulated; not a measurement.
{"material": "amorphous Si₇₄Al₁₉Sr₇ oxynitride with 43% N", "family": "silicate glasses and oxynitrides", "design": {"base": "Si", "second": "Sr", "second_percent": 7, "third": "Al", "third_percent": 19, "fourth": null, "fourth_percent": 0, "nitrogen": 43}, "nominal_atomic_percent": {"Al": 7.57, "N": 25.87, "O": 34.29, "Si": 29.48, "Sr": 2.79}, "method": "One cell of this glass, which learned potentials quenched from the melt and DFT then relaxed. One cell's values scatter about the glass's. Springs kept the hot anions from pairing. So fast a quench leaves more disorder than a real glass has, and the composition may really crystallise or unmix. VASP then calculated the cells in r²SCAN+rVV10 at one k-point, without spin. A cell counts as relaxed if no force is over 0.15 eV/Å. A learned potential proposes how the ions follow a strain or a field, and directions in which it slides are pinned. That can leave one cell's modulus a fifth too high. The moduli are Voigt's averages, an upper bound. Neighbours are counted within 1.32 times the cation's usual distance to its three nearest anions, and their means are over the cations. The mean bond length averages each kind of bond's median. The formation energy is from the elements' crystals and molecules, whose runs had their own cutoff and k-meshes, with no correction. The electrons' responses are plain r²SCAN's. The spectrum is of independent electrons on a finer mesh, with the empty bands raised by HSE06's shift. Tauc's line is fitted where α is 30,000 to 200,000 per cm, and no gap is given where it ends well below the cells' lowest transitions. The index is at 633 nm, from ε∞ in a finite field, with that spectrum's dispersion.", "check_against_measurements": {"summary": "Against measurements on dense films and bulk glasses of oxides and oxynitrides, this method's mean error, and its root-mean-square error in a change, were: density 1% low and 5% (45 cases); Young's modulus 18% low and 21% (29 cases); index 1% high and 3% (34 cases); dielectric constant κ 3% low and 37% (76 cases); Tauc gap 13% low and 23% (31 cases, and 1 with no value). Over amorphous materials of all sorts, they were 1% high and 2% for 50 bond lengths, and 1% high and 13% for 53 coordination numbers. No formation energy or thermal conductivity was compared.", "properties": {"density": {"bar": "met", "least_change_taken_as_resolved": "12%"}, "Young's modulus": {"bar": "missed, with an error in a change of 21% (23% among films), against a bar of 11% and 64% for predicting no change", "least_change_taken_as_resolved": "26%"}, "refractive index": {"bar": "missed, with an error in a change of 4.1% among films, against a bar of 3.5% and 19% for predicting no change", "least_change_taken_as_resolved": "7%"}, "dielectric constant κ": {"bar": "missed, with an error in a change of 37% (45% among films), against a bar of 15% and 90% for predicting no change", "least_change_taken_as_resolved": "45%"}, "Tauc gap": {"bar": "missed, with an error in a change of 23%, against a bar of 9% and 39% for predicting no change", "least_change_taken_as_resolved": "26%"}, "mean bond length": {"bar": "missed, with an error in a change of 2.7% among films, against a bar of 2% and 22% for predicting no change", "least_change_taken_as_resolved": "4%"}, "mean coordination number": {"bar": "missed, with an error in a change of 13% (15% among films), against a bar of 10% and 69% for predicting no change", "least_change_taken_as_resolved": "17%"}}}, "atoms_in_the_cell": {"Al": 7, "N": 25, "O": 34, "Si": 29, "Sr": 3}, "density_g_per_cm3": 2.886, "youngs_modulus_gpa": 122.084, "mean_coordination": 4.179, "mean_bond_length_angstrom": 1.809, "formation_energy_ev_per_atom": -2.155, "static_dielectric_constant": 7.253, "refractive_index": 1.741, "tauc_gap_ev": 5.313, "bulk_modulus_gpa": 94.835, "shear_modulus_gpa": 47.487, "electronic_dielectric_constant": 2.971, "hse06_gap_between_levels_at_gamma_ev": 4.628, "failures": [], "structure_from_the_learned_potential": {"cubic_cell_side_angstrom": 10.772, "positions_angstrom": {"Al": [[6.584, 8.684, 0.776], [3.83, 8.36, 1.134], [0.124, 9.838, 4.734], [0.717, 3.726, 1.179], [5.483, 3.388, 6.007], [4.987, 0.369, 9.978], [6.991, 4.575, 10.511]], "N": [[2.298, 2.861, 1.018], [4.085, 3.393, 7.233], [9.756, 8.923, 5.96], [2.981, 4.2, 9.643], [9.024, 0.918, 6.208], [4.083, 10.02, 0.331], [0.164, 4.008, 9.939], [2.644, 2.848, 3.694], [7.243, 8.647, 9.843], [4.242, 1.99, 9.694], [10.688, 2.849, 7.359], [8.122, 6.633, 5.386], [1.491, 1.605, 9.386], [6.757, 8.908, 4.235], [10.694, 5.541, 1.249], [4.301, 9.782, 5.525], [10.586, 8.467, 0.683], [1.661, 5.023, 7.504], [10.042, 5.648, 6.373], [5.363, 7.379, 1.204], [3.871, 5.359, 2.721], [2.339, 7.316, 1.438], [0.754, 6.455, 9.802], [7.017, 9.64, 6.858], [8.401, 5.844, 10.084]], "O": [[6.969, 0.63, 9.784], [0.729, 0.178, 7.074], [9.824, 7.383, 3.072], [0.119, 2.998, 2.659], [6.429, 1.948, 6.099], [6.231, 4.762, 1.317], [7.871, 2.576, 8.114], [5.158, 3.485, 4.27], [7.728, 0.642, 3.455], [5.79, 4.326, 9.287], [9.626, 1.577, 9.695], [4.089, 6.132, 7.456], [1.803, 9.636, 4.701], [3.204, 4.957, 5.268], [6.383, 6.185, 3.427], [4.654, 1.569, 2.08], [6.542, 6.715, 8.264], [5.285, 10.213, 8.544], [6.06, 10.16, 1.84], [6.185, 4.94, 6.328], [2.604, 0.452, 2.295], [9.001, 7.511, 8.033], [8.389, 3.556, 5.589], [0.485, 1.405, 4.847], [7.717, 2.973, 0.004], [8.131, 9.015, 1.921], [9.343, 4.935, 3.683], [10.253, 9.906, 3.13], [3.095, 7.475, 4.18], [5.696, 7.436, 5.83], [3.93, 9.315, 2.838], [8.701, 10.221, 8.373], [0.702, 3.891, 5.139], [1.187, 5.827, 3.422]], "Si": [[3.234, 4.855, 6.875], [5.844, 9.244, 5.701], [10.404, 5.895, 2.917], [0.955, 2.768, 4.022], [5.42, 5.948, 2.087], [6.958, 9.92, 8.642], [10.053, 5.521, 10.352], [3.009, 2.004, 2.255], [5.655, 6.247, 7.047], [2.665, 2.503, 10.181], [3.728, 4.165, 3.953], [1.588, 5.036, 9.215], [9.804, 8.743, 2.135], [0.109, 2.474, 9.061], [6.825, 7.239, 4.532], [7.822, 7.204, 9.126], [4.203, 10.695, 1.907], [2.603, 6.526, 2.954], [7.236, 10.01, 3.02], [8.007, 1.916, 9.589], [9.339, 7.287, 6.446], [8.68, 10.063, 6.718], [4.451, 3.536, 8.942], [0.872, 7.173, 0.61], [7.951, 2.227, 6.504], [8.855, 5.09, 5.253], [0.366, 4.383, 6.634], [10.672, 1.374, 6.424], [3.267, 9.095, 4.386]], "Sr": [[6.956, 2.702, 2.694], [3.288, 0.658, 7.194], [0.11, 10.067, 9.451]]}}, "structure_relaxed_by_dft": {"cubic_cell_side_angstrom": 10.752, "positions_angstrom": {"Al": [[6.555, 8.687, 0.777], [3.817, 8.336, 1.127], [0.132, 9.851, 4.724], [0.699, 3.713, 1.17], [5.466, 3.376, 5.985], [5.006, 0.377, 9.953], [6.984, 4.57, 10.497]], "N": [[2.297, 2.881, 1.018], [4.078, 3.383, 7.221], [9.763, 8.911, 5.953], [2.997, 4.2, 9.627], [8.994, 0.915, 6.192], [4.13, 9.975, 0.319], [0.173, 3.993, 9.922], [2.622, 2.816, 3.693], [7.234, 8.626, 9.831], [4.259, 1.999, 9.694], [10.669, 2.836, 7.35], [8.11, 6.633, 5.379], [1.514, 1.599, 9.363], [6.75, 8.905, 4.223], [10.669, 5.523, 1.253], [4.301, 9.779, 5.526], [10.539, 8.429, 0.678], [1.655, 5.005, 7.493], [10.023, 5.633, 6.36], [5.351, 7.367, 1.206], [3.851, 5.345, 2.718], [2.326, 7.308, 1.453], [0.765, 6.447, 9.787], [7.015, 9.608, 6.849], [8.384, 5.826, 10.064]], "O": [[6.964, 0.631, 9.789], [0.715, 0.172, 7.067], [9.751, 7.364, 3.051], [0.092, 2.967, 2.64], [6.396, 1.923, 6.094], [6.216, 4.748, 1.319], [7.846, 2.57, 8.106], [5.141, 3.461, 4.25], [7.746, 0.666, 3.447], [5.803, 4.33, 9.255], [9.618, 1.561, 9.673], [4.08, 6.124, 7.444], [1.809, 9.64, 4.687], [3.184, 4.939, 5.253], [6.363, 6.165, 3.429], [4.642, 1.573, 2.087], [6.548, 6.721, 8.224], [5.289, 10.206, 8.514], [6.047, 10.175, 1.851], [6.171, 4.931, 6.297], [2.589, 0.436, 2.217], [9.018, 7.498, 8.031], [8.359, 3.546, 5.592], [0.456, 1.374, 4.832], [7.733, 2.979, 0.015], [8.103, 9.023, 1.903], [9.298, 4.917, 3.675], [10.229, 9.89, 3.124], [3.092, 7.468, 4.184], [5.681, 7.429, 5.811], [3.935, 9.312, 2.842], [8.69, 10.207, 8.363], [0.68, 3.865, 5.123], [1.157, 5.846, 3.443]], "Si": [[3.223, 4.843, 6.861], [5.84, 9.231, 5.693], [10.359, 5.885, 2.914], [0.93, 2.741, 4.006], [5.4, 5.938, 2.085], [6.956, 9.886, 8.627], [10.039, 5.508, 10.328], [2.989, 1.992, 2.242], [5.645, 6.24, 7.025], [2.677, 2.507, 10.168], [3.706, 4.143, 3.939], [1.597, 5.027, 9.203], [9.768, 8.73, 2.128], [0.126, 2.458, 9.045], [6.819, 7.235, 4.514], [7.821, 7.191, 9.112], [4.218, 10.674, 1.887], [2.588, 6.516, 2.967], [7.232, 10.015, 3.02], [8.004, 1.911, 9.582], [9.337, 7.278, 6.434], [8.671, 10.038, 6.704], [4.46, 3.538, 8.925], [0.867, 7.159, 0.619], [7.919, 2.211, 6.497], [8.823, 5.081, 5.249], [0.363, 4.368, 6.621], [10.636, 1.371, 6.418], [3.271, 9.089, 4.385]], "Sr": [[6.954, 2.706, 2.683], [3.277, 0.647, 7.194], [0.101, 10.021, 9.422]]}}, "run_times": ["melt and quench on the learned potential PET-MAD-S 1.6 (with VASP's single points, to correct its pressure), 6 runs (98 to 103 atoms): 5,662 to 9,898 s each on 4 vCPUs (AMD EPYC).", "r²SCAN+rVV10 relaxation in VASP, 6 runs (98 to 103 atoms): 171 to 489 s each on 16 vCPUs (AMD EPYC, Intel Xeon).", "r²SCAN response to a field in VASP, 4 runs (98 to 101 atoms): 450 to 945 s each on 16 vCPUs (AMD EPYC, Intel Xeon).", "r²SCAN+rVV10 force constants in VASP, 4 runs (98 to 101 atoms): 348 to 628 s each on 16 vCPUs (AMD EPYC, Intel Xeon).", "r²SCAN+rVV10 elastic constants in VASP, 6 runs (98 to 103 atoms): 497 to 1,054 s each on 16 vCPUs (AMD EPYC, Intel Xeon).", "HSE06 levels in VASP, 4 runs (98 to 101 atoms): 84 to 302 s each on 16 vCPUs (AMD EPYC, Intel Xeon).", "r²SCAN optical spectrum in VASP, 4 runs (98 to 101 atoms): 281 to 440 s each on 16 vCPUs (AMD EPYC, Intel Xeon)."]}